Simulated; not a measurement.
{"material": "Ag(111) on Ga₂O₃(11−20) (corundum structure)", "family": "metal films on oxides and halides", "design": {"metal": "Ag(111)", "substrate": "alpha-Ga2O3(11-20)"}, "interface": "Ag(111) on Ga₂O₃(11−20) (corundum structure)", "metal_structure": "fcc", "model": "A clean film on a clean face, at 0 K. It is strained to a common cell with at least six of its atoms to a layer, and never to a smaller one or a multiple of that, even where the two lattices match, so it usually meets the face at many different sites. The work of adhesion is the work to part them, or twice the metal's surface energy if that is less. The contact angle follows from it by the Young–Dupré equation.", "method": "r²SCAN+rVV10 with PAW at 450 eV, in the DFT code. The learned potential PET-MAD searched for the face's reconstruction and the film's placing, and DFT relaxed the lowest that it found, with the ceramic's lower half held and the film's outer layers rigid. There is no dipole correction. Each material's crystal and surface energy, and an insulator's band edges, were calculated once beforehand, and aren't among this design's timed runs.", "check_against_measurements": {"summary": "The work of adhesion was compared with published wetting, mostly read at second hand (Harding 1970, Ogino 1973, Li 1992, Gladkikh 2015, and others). Nearly all is of liquid drops, whose works were divided by 0.78, the median ratio of the liquids' measured tensions to the calculated surface energies. On 46 pairs, changes were 0.73 J/m² off, against 0.84 for predicting none, but changes of substrate alone were no better than predicting none, and Fe, Co and Ni on silica came out about 1 J/m² too low. So the least change is supported only for a change of metal. A single contact angle, fitted to all pairs, does better, at 0.60. Pairs that reacted in the laboratory were left out, though some are allowed here, such as Ti on MgO. The angle was not scored, and the height and the barrier are unchecked. Three pairs that were found later, on Y₂O₃ and BaTiO₃, were missed by 0.4 to 0.6 J/m², and leave those figures nearly as they are. Only 16 of the listed crystals were compared, so the rest are unchecked, as are films of Sb, Bi and compounds.", "properties": {"work of adhesion": {"bar": "missed, with an error in a change of 0.73 J/m² where at most 0.45 was allowed, and 73% of signs right where 80% were needed", "least_change_taken_as_resolved": "0.8 J/m²"}}, "failed": {"a work of adhesion's change between two substrates": "an error in a change of 0.68 J/m², against a bar of 0.45 and 0.60 for predicting no change"}}, "warnings": ["A barrier below about 1 eV may be no barrier at all, since r²SCAN's Fermi level stops near its own conduction edge, which lies up to 0.8 eV below HSE06's."], "work_of_adhesion_J_per_m2": 0.83, "work_to_part_J_per_m2": 0.83, "work_to_part_before_sides_relax_J_per_m2": 1.02, "work_to_part_by_PET_MAD_J_per_m2": 0.57, "given_back_as_sides_relax_J_per_m2": {"film": 0.01, "ceramic": 0.18}, "contact_angle_degrees": 109, "metal_surface_energy_J_per_m2": 1.24, "ceramic_surface_energy_mean_of_both_faces_J_per_m2": 1.89, "first_layer_above_highest_ceramic_atom_angstrom": 2.22, "first_layer_to_nearest_ceramic_atom": {"Ag–O": {"least_angstrom": 2.33, "mean_angstrom": 2.76, "film_atoms": 11, "film_atoms_near_the_least": 6, "near_means_within_angstrom": 0.35}, "Ag–Ga": {"least_angstrom": 2.75, "mean_angstrom": 3.29, "film_atoms": 11, "film_atoms_near_the_least": 1, "near_means_within_angstrom": 0.35}}, "in_the_top_angstrom_of_a_cell_of_the_bare_face": "3 O and 4 Ga", "area_angstrom2": 77.0, "film_principal_strains": [0.0259, -0.0514], "angle_as_laid_between_film_shortest_in_plane_bond_and_face_shortest_repeat_degrees": 13.1, "k_mesh": [4, 3, 1], "electron_barrier_with_HSE06_edges_eV": 0.65, "ceramic_HSE06_gap_on_its_mesh_eV": 4.76, "barrier_range_over_the_middle_atoms_eV": 0.41, "barrier_definition": "The bulk's HSE06 conduction edge, lined up on the electrostatic potential at the slab's middle atoms, less the slab's r²SCAN+rVV10 Fermi level. The range is the span of those atoms' line-ups. That span is between single sites of a thin, relaxed slab, and isn't the mean's error. In 173 test designs the innermost atoms alone moved the mean by at most about 0.25 eV.", "bulk_HSE06_and_r2SCAN_edges_seconds_on_16_CPUs": 32, "structure_relaxed_by_PET_MAD": {"cell_angstrom": [[-7.277, 0.0, 0.0], [-0.951, -10.579, 0.0], [0.0, 0.0, 29.844]], "elements": ["O", "O", "O", "O", "O", "O", "Ga", "Ga", "Ga", "Ga", "Ga", "Ga", "Ga", "Ga", "O", "O", "O", "O", "O", "O", "O", "O", "O", "O", "O", "O", "Ga", "Ga", "Ga", "Ga", "Ga", "Ga", "Ga", "Ga", "O", "O", "O", "O", "O", "O", "O", "O", "O", "O", "O", "O", "Ga", "Ga", "Ga", "Ga", "Ga", "Ga", "Ga", "Ga", "O", "O", "O", "O", "O", "O", "O", "O", "O", "O", "O", "O", "Ga", "Ga", "Ga", "Ga", "Ga", "Ga", "Ga", "Ga", "O", "O", "O", "O", "O", "O", "Ag", "Ag", "Ag", "Ag", "Ag", "Ag", "Ag", "Ag", "Ag", "Ag", "Ag", "Ag", "Ag", "Ag", "Ag", "Ag", "Ag", "Ag", "Ag", "Ag", "Ag", "Ag", "Ag", "Ag", "Ag", "Ag", "Ag", "Ag", "Ag", "Ag", "Ag", "Ag", "Ag", "Ag", "Ag", "Ag", "Ag", "Ag", "Ag", "Ag", "Ag", "Ag", "Ag", "Ag"], "positions_angstrom": [[-3.161, -5.167, 5.504], [-3.637, -10.457, 5.504], [-4.638, -2.638, 5.604], [-5.114, -7.927, 5.604], [-7.274, -1.722, 5.5], [-7.749, -7.012, 5.5], [-3.145, -3.524, 6.456], [-3.62, -8.813, 6.456], [-1.111, -0.619, 6.34], [-1.587, -5.908, 6.34], [-4.193, -0.894, 6.15], [-4.668, -6.184, 6.15], [-6.481, -3.13, 6.355], [-6.956, -8.42, 6.355], [-2.872, -1.77, 7.215], [-3.348, -7.06, 7.215], [-1.137, -3.926, 6.819], [-1.613, -9.216, 6.819], [-5.792, -4.971, 6.999], [-6.267, -10.26, 6.999], [-5.823, -2.584, 8.026], [-6.298, -7.873, 8.026], [-0.752, -0.769, 8.222], [-1.228, -6.059, 8.222], [-3.361, -4.391, 8.183], [-3.837, -9.68, 8.183], [-6.316, -1.08, 8.942], [-6.791, -6.37, 8.942], [-5.109, -4.12, 8.854], [-5.585, -9.41, 8.854], [-1.414, -4.136, 8.789], [-1.889, -9.426, 8.789], [-2.652, -1.094, 8.963], [-3.128, -6.384, 8.963], [-4.425, -0.803, 9.644], [-4.901, -6.093, 9.644], [-6.966, -4.486, 9.644], [-7.441, -9.776, 9.644], [-2.057, -2.645, 9.865], [-2.533, -7.934, 9.865], [-2.278, -5.314, 10.479], [-1.8, -0.027, 10.476], [-4.686, -3.408, 10.722], [-5.163, -8.699, 10.72], [-6.708, -1.828, 10.752], [-7.187, -7.118, 10.751], [-2.901, -3.755, 11.341], [-3.378, -9.049, 11.332], [-1.185, -1.52, 11.483], [-1.665, -6.811, 11.48], [-4.862, -1.457, 11.426], [-5.336, -6.749, 11.418], [-6.551, -3.755, 11.341], [-7.032, -9.043, 11.34], [-3.129, -1.733, 12.158], [-3.607, -7.024, 12.156], [-0.992, -3.443, 12.085], [-1.475, -8.732, 12.082], [-6.024, -5.223, 12.331], [-6.508, -10.508, 12.336], [-5.562, -2.31, 13.433], [-6.056, -7.61, 13.41], [-0.895, -1.282, 13.479], [-1.38, -6.575, 13.482], [-3.106, -4.343, 13.169], [-3.59, -9.648, 13.155], [-6.292, -0.56, 13.96], [-6.76, -5.862, 13.946], [-4.445, -3.492, 14.294], [-4.93, -8.789, 14.253], [-1.34, -3.249, 13.938], [-1.833, -8.539, 13.931], [-2.896, -0.836, 13.839], [-3.366, -6.12, 13.832], [-5.36, -10.565, 14.78], [-4.858, -5.293, 14.78], [-7.53, -4.398, 14.825], [-8.043, -9.678, 14.849], [-2.86, -2.462, 14.875], [-3.366, -7.76, 14.853], [-6.507, -7.252, 17.174], [-8.63, -9.177, 17.167], [-8.267, -12.044, 17.218], [-6.946, -4.323, 17.125], [-11.203, -8.178, 17.242], [-10.798, -11.063, 17.26], [-10.459, -13.937, 17.253], [-9.052, -6.26, 17.217], [-6.065, -10.122, 17.166], [-13.028, -13.006, 17.208], [-11.644, -5.296, 17.198], [-5.986, -5.709, 19.559], [-8.136, -7.642, 19.576], [-7.713, -10.514, 19.584], [-7.335, -13.428, 19.58], [-10.697, -6.655, 19.598], [-10.271, -9.545, 19.597], [-9.882, -12.438, 19.624], [-8.531, -4.742, 19.583], [-12.843, -8.602, 19.575], [-12.448, -11.486, 19.604], [-12.051, -14.374, 19.598], [-5.429, -4.191, 21.991], [-7.586, -6.115, 21.991], [-7.184, -9.0, 21.991], [-6.782, -11.885, 21.991], [-10.146, -5.153, 21.991], [-9.744, -8.038, 21.991], [-9.342, -10.924, 21.991], [-8.94, -13.809, 21.991], [-12.304, -7.077, 21.991], [-11.901, -9.962, 21.991], [-11.499, -12.847, 21.991], [-6.599, -7.397, 24.344], [-8.756, -9.321, 24.344], [-8.354, -12.206, 24.344], [-7.001, -4.512, 24.344], [-11.316, -8.359, 24.344], [-10.914, -11.244, 24.344], [-10.512, -14.13, 24.344], [-9.159, -6.436, 24.344], [-6.197, -10.282, 24.344], [-13.072, -13.168, 24.344], [-11.718, -5.474, 24.344]]}, "structure_relaxed_by_DFT": {"cell_angstrom": [[-7.277, 0.0, 0.0], [-0.951, -10.579, 0.0], [0.0, 0.0, 29.844]], "elements": ["O", "O", "O", "O", "O", "O", "Ga", "Ga", "Ga", "Ga", "Ga", "Ga", "Ga", "Ga", "O", "O", "O", "O", "O", "O", "O", "O", "O", "O", "O", "O", "Ga", "Ga", "Ga", "Ga", "Ga", "Ga", "Ga", "Ga", "O", "O", "O", "O", "O", "O", "O", "O", "O", "O", "O", "O", "Ga", "Ga", "Ga", "Ga", "Ga", "Ga", "Ga", "Ga", "O", "O", "O", "O", "O", "O", "O", "O", "O", "O", "O", "O", "Ga", "Ga", "Ga", "Ga", "Ga", "Ga", "Ga", "Ga", "O", "O", "O", "O", "O", "O", "Ag", "Ag", "Ag", "Ag", "Ag", "Ag", "Ag", "Ag", "Ag", "Ag", "Ag", "Ag", "Ag", "Ag", "Ag", "Ag", "Ag", "Ag", "Ag", "Ag", "Ag", "Ag", "Ag", "Ag", "Ag", "Ag", "Ag", "Ag", "Ag", "Ag", "Ag", "Ag", "Ag", "Ag", "Ag", "Ag", "Ag", "Ag", "Ag", "Ag", "Ag", "Ag", "Ag", "Ag"], "positions_angstrom": [[-3.161, -5.167, 5.504], [-3.637, -10.457, 5.504], [-4.638, -2.638, 5.604], [-5.114, -7.927, 5.604], [-7.274, -1.722, 5.5], [-7.749, -7.012, 5.5], [-3.145, -3.524, 6.456], [-3.62, -8.813, 6.456], [-1.111, -0.619, 6.34], [-1.587, -5.908, 6.34], [-4.193, -0.894, 6.15], [-4.668, -6.184, 6.15], [-6.481, -3.13, 6.355], [-6.956, -8.42, 6.355], [-2.872, -1.77, 7.215], [-3.348, -7.06, 7.215], [-1.137, -3.926, 6.819], [-1.613, -9.216, 6.819], [-5.792, -4.971, 6.999], [-6.267, -10.26, 6.999], [-5.823, -2.584, 8.026], [-6.298, -7.873, 8.026], [-0.752, -0.769, 8.222], [-1.228, -6.059, 8.222], [-3.361, -4.391, 8.183], [-3.837, -9.68, 8.183], [-6.316, -1.08, 8.942], [-6.791, -6.37, 8.942], [-5.109, -4.12, 8.854], [-5.585, -9.41, 8.854], [-1.414, -4.136, 8.789], [-1.889, -9.426, 8.789], [-2.652, -1.094, 8.963], [-3.128, -6.384, 8.963], [-4.425, -0.803, 9.644], [-4.901, -6.093, 9.644], [-6.966, -4.486, 9.644], [-7.441, -9.776, 9.644], [-2.057, -2.645, 9.865], [-2.533, -7.934, 9.865], [-2.278, -5.296, 10.448], [-1.794, -0.012, 10.43], [-4.679, -3.421, 10.68], [-5.154, -8.703, 10.669], [-6.713, -1.836, 10.703], [-7.198, -7.125, 10.697], [-2.909, -3.746, 11.366], [-3.376, -9.04, 11.322], [-1.167, -1.506, 11.467], [-1.648, -6.789, 11.475], [-4.868, -1.48, 11.456], [-5.348, -6.768, 11.436], [-6.537, -3.737, 11.366], [-7.016, -9.022, 11.363], [-3.101, -1.722, 12.104], [-3.588, -6.999, 12.101], [-1.003, -3.44, 12.052], [-1.481, -8.721, 12.046], [-6.063, -5.244, 12.279], [-6.524, -10.517, 12.288], [-5.547, -2.359, 13.257], [-6.056, -7.676, 13.211], [-0.86, -1.248, 13.401], [-1.362, -6.558, 13.434], [-3.133, -4.312, 13.189], [-3.611, -9.642, 13.106], [-6.286, -0.593, 13.915], [-6.743, -5.887, 13.919], [-4.512, -3.462, 14.412], [-4.961, -8.791, 14.226], [-1.359, -3.268, 13.905], [-1.824, -8.529, 13.9], [-2.852, -0.823, 13.798], [-3.363, -6.103, 13.793], [-5.364, -10.598, 14.69], [-4.918, -5.371, 14.676], [-7.521, -4.397, 14.756], [-8.007, -9.666, 14.775], [-2.796, -2.415, 14.824], [-3.358, -7.756, 14.769], [-6.501, -7.298, 16.956], [-8.639, -9.22, 17.04], [-8.255, -12.082, 17.035], [-6.939, -4.376, 17.014], [-11.213, -8.228, 17.105], [-10.797, -11.119, 17.091], [-10.458, -13.988, 17.115], [-9.043, -6.306, 17.066], [-6.068, -10.166, 17.032], [-13.036, -13.072, 16.964], [-11.63, -5.347, 17.055], [-5.987, -5.747, 19.381], [-8.132, -7.67, 19.395], [-7.709, -10.548, 19.407], [-7.331, -13.448, 19.399], [-10.694, -6.682, 19.422], [-10.271, -9.578, 19.416], [-9.88, -12.465, 19.431], [-8.527, -4.765, 19.412], [-12.847, -8.63, 19.397], [-12.45, -11.53, 19.402], [-12.054, -14.398, 19.417], [-5.433, -4.207, 21.778], [-7.591, -6.13, 21.778], [-7.189, -9.016, 21.778], [-6.787, -11.901, 21.778], [-10.15, -5.169, 21.778], [-9.748, -8.054, 21.778], [-9.346, -10.939, 21.778], [-8.944, -13.824, 21.778], [-12.308, -7.092, 21.778], [-11.906, -9.978, 21.778], [-11.504, -12.863, 21.778], [-6.604, -7.413, 24.131], [-8.761, -9.336, 24.131], [-8.359, -12.222, 24.131], [-7.006, -4.528, 24.131], [-11.321, -8.375, 24.131], [-10.919, -11.26, 24.131], [-10.516, -14.145, 24.131], [-9.163, -6.451, 24.131], [-6.202, -10.298, 24.131], [-13.076, -13.183, 24.131], [-11.723, -5.489, 24.131]]}, "run_times": ["search of a film's placings with PET-MAD (124 atoms): 45 s on 16 vCPUs (Intel Xeon).", "r²SCAN+rVV10 relaxation of a slab, 5 runs (44 to 124 atoms): 76 to 792 s each on 16 vCPUs (AMD EPYC, Intel Xeon).", "r²SCAN+rVV10 levels of a slab (124 atoms): 144 s on 16 vCPUs (AMD EPYC)."]}